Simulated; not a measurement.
{"formula": "In2Mo3O12", "space_group": "Pbcn", "property": "refractive index and optical absorption", "method": {"name": "r²SCAN by independent particles, moved to HSE06's gap, without excitons, local fields, phonons or spin–orbit coupling", "program": "dft", "known_error": "In our tests on 54 crystals with direct gaps over 1.2 eV, it missed the refractive index measured below the gap by 3% on average, while Abbe numbers were about a quarter too high, and absorption near the edge was often only half the measured."}, "notes": ["The onsets share the error of HSE06's gap. In our tests on 35 oxides of early transition metals to which it gave over 4 eV, HSE06's gap was always wider than the measured one, mostly an edge of absorption, by 1.0 eV on average.", "The remaining notes are on the crystal's structure and ground state.", "In a wide-gap oxide of Ti, V, Nb, Ta, Mo or W, the gap in r²SCAN is typically 0 to 15% below the measured edge of absorption, by our tests."], "structure": {"cell": {"a": 13.339, "b": 9.675, "c": 9.765}, "sites": [["In", "8d", 0.1192, 0.2492, 0.0372], ["Mo", "4c", 0, 0.9754, 0.25], ["Mo", "8d", 0.1457, 0.4, 0.3786], ["O", "8d", 0.0281, 0.3273, 0.4159], ["O", "8d", 0.056, 0.1282, 0.8767], ["O", "8d", 0.0928, 0.0814, 0.1759], ["O", "8d", 0.1409, 0.4195, 0.9029], ["O", "8d", 0.1757, 0.3669, 0.2057], ["O", "8d", 0.2364, 0.3268, 0.4877]], "relaxed_in": "r²SCAN", "starting_structure": "a calculated one from the Materials Cloud three-dimensional crystals database, as copied in the data set Massive Atomic Diversity"}, "values": {"refractive_index_at_long_wavelengths": 1.82, "electronic_permittivity": 3.3, "refractive_index_at_589_nm": 1.85, "refractive_index_at_589_nm_by_polarisation": {"along a": 1.85, "along b": 1.86, "along c": 1.86}, "birefringence_at_long_wavelengths": 0.008, "birefringence_at_589_nm": 0.009, "abbe_number": 30, "onset_of_direct_absorption_at_1_per_μm_eV": 5.58, "onset_above_band_gap_eV": 0.08, "onset_of_direct_absorption_at_10_per_μm_eV": 5.72, "direct_absorption_at_589_nm_per_μm": 0, "efficiency_of_an_ideal_solar_cell_0.5_μm_thick_by_direct_absorption_percent": 0.0}, "ground_state": {"method": "r²SCAN", "program": "dft", "energy_above_hull_meV_per_atom": 0, "magnetic_order": "none"}, "notes_on_the_results": {"notes": ["Every transition is moved up by 1.06 eV, which makes the least direct gap 5.52 eV, as in HSE06. That is also its band gap, to within 0.02 eV.", "The transition across r²SCAN's least direct gap, at Γ, is weak: its Kane energy 2|p|²/m is 0.01 eV, as a mean over polarisations (0.03 along a, 0.00 along b and 0.00 along c). The first transition at that point whose mean Kane energy is 1 eV or more lies 0.40 eV higher.", "The polarisations' onsets lie close together: their spread, from where one reaches 1 per μm to where all do, is 0.04 eV.", "Up to 13 eV, the mean ε₂, smoothed, has peaks of 6.4 at 6.3 eV, 5.7 at 8.5 eV, 3.5 at 9.8 eV and 1.7 at 12.0 eV."]}, "run_times": {"this_property": ["HSE06 single point with band energies (68 atoms, 4 k-points, bands at 1 k-point): 4.3 min on 32 vCPUs (AMD EPYC).", "r²SCAN single point with independent-particle optics, 2 runs (68 atoms, 3×3×3 k-mesh): 50 s (1 k-point for the optics, 191 empty bands) and 21 min (305 empty bands) on 16 vCPUs (AMD EPYC).", "Together these used 8.1 vCPU-hours."]}}